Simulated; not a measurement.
{"formula": "CaMn2O4", "space_group": "Pbcm", "property": "the elastic constants, and the bulk, shear and Young's moduli, in a hybrid", "method": {"name": "small strains in a hybrid, starting from the crystal as relaxed in HSEsol", "program": "dft", "run_in": "HSEsol", "as_run": ["The DFT code strained the relaxed crystal in HSEsol. Its stresses aren't corrected for its coarse k-mesh, since we make no such correction for a magnetic insulator."], "by_quantity": ["bulk modulus: HSEsol, Hill's mean"], "in_general": "The crystal is strained slightly along each independent direction, in the hybrid that relaxed it and its own magnetic order. Each cell's atoms are relaxed on a coarse k-mesh, and r²SCAN's change of stress on a fine one corrects for that, except in a magnetic or correlated insulator, or where a strain nearly closes r²SCAN's gap. The moduli are Hill's means at 0 K. The DFT code relaxes the crystal and each strained cell's atoms, and gives the stresses. Our own scripts combine them and fit the constants."}, "notes": ["The DFT code strained the relaxed crystal in HSEsol. Its stresses aren't corrected for its coarse k-mesh, since we make no such correction for a magnetic insulator."], "values": {"bulk_modulus_in_GPa": 135, "shear_modulus_in_GPa": 85, "Young's_modulus_in_GPa": 210}, "structure": {"cell": {"a": 3.128, "b": 9.87, "c": 9.581}, "sites": [["Ca", "4d", 0.1796, 0.148, 0.25], ["Mn", "8e", 0.2989, 0.6123, 0.5683], ["O", "4c", 0.0869, 0.25, 0], ["O", "4d", 0.3102, 0.817, 0.25], ["O", "8e", 0.3027, 0.5273, 0.1075]], "relaxed_in": "HSEsol", "starting_structure": "a measured one from the Crystallography Open Database"}, "notes_on_the_results": {"notes": ["Elastic constants in GPa (atoms relaxed under strains of about 1%, x along a and y in the plane of a and b): C₁₁ = 210, C₁₂ = 60.7, C₁₃ = 66.3, C₂₂ = 233, C₂₃ = 111, C₃₃ = 340, C₄₄ = 105, C₅₅ = 69.1, C₆₆ = 76.9.", "A polycrystal, by Hill's mean: bulk modulus 135 GPa, shear modulus 84.7 GPa, Young's modulus 210 GPa, Poisson's ratio 0.24."]}, "run_times": {"this_calculation": ["HSEsol relaxation in a fixed cell for the elastic constants, 7 runs (56 atoms, 12 k-points, spin-polarised): from 14 min (5 steps) to 1.7 h (8 steps) on 32 vCPUs, summing to 5.5 h."]}}